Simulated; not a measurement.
{"film": "amorphous In–Ga–Zn oxide (In:Ga:Zn = 5:1:3)", "defect": "an oxygen vacancy", "method": "Plane-wave PAW DFT in VASP 6.6.1, with the potentials In_d, Ga_d_GW, Zn, O and H, at 450 eV, in a periodic amorphous cell of about 72 metal atoms, made self-consistent at the one k-point (¼, ¼, ¼). Each run begins with a rough one in PBEsol, which in a charged cell gives a BRMIX warning, as it starts from neutral atoms. Every run is a single point at a structure that r²SCAN relaxed in our DFT code, in a cell that a learned potential had quenched. A defect's structure is a minimum from a search about one site. It needn't be the lowest there, nor its charge the stable one. The cell has one defect for about 100 O, and a uniform background cancels any charge. Its O are matched to the perfect film's by the least movement, which also names any vacant site, and a distance from the defect is from the nearest of that site and its H. r²SCAN and LAK are meta-GGAs, and HSE06 is a screened hybrid. A shift is a core electron's binding energy, as XPS sees it, less its element's mean in the perfect cell. An initial-state shift has no hole, and is that of the depth of r²SCAN's 1s level, for the metals too. A shift with the hole comes from the cost in total energy of taking an electron from one atom's O 1s, In 3d, Ga 2p or Zn 2p shell and out of the cell, while the valence electrons relax, without spin, and the atoms and the other core electrons are held. That cost less the 1s level's depth is set against its mean over eight O, or two atoms of that metal, drawn at random from the perfect cell, and the difference is added to the initial-state shift. A defect's cell is aligned with the perfect one on the levels of the half of the atoms that lie furthest from the defect. The atoms described are any hydroxyl's O, the nearest metal to any H on metal and, where electrons are trapped, the nearby metal or pair of metals whose spheres gain most s electrons in r²SCAN. Beside an H, those must also match the metals that hold the electrons in our DFT code. If that leaves no O or no metal, the most changed one is added, which is that within 4 Å whose 1s level the defect moves most, up or down. In, Ga and Zn count as bonded to O within 2.65, 2.35 and 2.5 Å, and to H within 2.45, 2.2 and 2.25, and H to O within 1.3.", "film's_making": "The film is modelled by 6 cubic, periodic and stoichiometric cells of 168 atoms, with no surface and no hydrogen of their own. A learned potential cooled each from a melt, at 10 K/ps from 1,900 to 700 K, at no pressure. 2 more of this film's cells were dropped for beginning to crystallise. r²SCAN relaxed the cells to zero pressure, though a cube keeps a shear stress of about 1 GPa, and aged them: it put a vacancy (neutral, and +2) or a proton at each O, or a hydride beside each metal atom, relaxed, undid that and relaxed again, and kept any form that was over 0.04 eV lower with no O–O or metal–metal bond. A wider search can still find lower ones. A sputtered or ALD film isn't made so, and its structure may differ.", "known_errors": "An initial-state shift can have the wrong sign beside a defect: in our first 450 or so defects, r²SCAN's hole added 0.4 to 1.0 eV at a hydroxyl, and took 0.3 to 1.0 eV from a metal with trapped electrons, 0.2 ± 0.1 from a hydride's metal and 0.1 ± 0.2 from an O beside a vacancy. Beside a charged defect that was alone, with no free carriers, the shifts would be roughly 0.2 eV higher for each positive charge and lower for each negative one, which can be 100% of them, and that isn't added. The few drawn atoms leave the zero of the shifts with a hole unsure by about 0.04 eV, or 8% of a shift of 0.5 eV. In five defects' cells, a cutoff of 600 eV or four k-points moved r²SCAN's shifts by at most 0.01 eV, or 2% of their mean size. Between gases, such shifts were within about 5% of those of PySCF with all electrons, though each metal had only two or three gases. No larger cell was tried, and no second code has repeated a film.", "lab_check": "Against hydroxyls' measured O 1s shifts in eight crystalline hydroxides and oxyhydroxides, r²SCAN's were 14% (0.16 eV) off on average, mostly too small, which passes our bar of 25%. LAK's and HSE06's were 12% off. In amorphous InGaZnO₄, ZnGa₂O₄ and ZnAl₂O₄, seven separations of O 1s from a metal's line, less the same in that metal's own oxide, were 92% (0.23 eV) off in r²SCAN, which misses that bar, though the sources themselves scatter by 0.1 to 0.3 eV. The shifts of metal–metal bonds in GaSe and InSe had the right sign and were 33% too small, but are too few for a test. No shift at a vacancy or a hydride was checked.", "series": "XPS shifts: oxygen vacancies in amorphous In–Ga–Zn oxide (In:Ga:Zn = 5:1:3)", "cell": {"name": "cell 2, site 135", "atoms_with_no_defect": "In40 Ga8 Zn24 O96", "side_Å": 12.97, "film's_density_g/cm³": 6.31}, "charge": "0", "metals_about_the_vacant_site_in_the_perfect_film": "In4", "atoms_within_4_Å_of_the_defect_or_described_below,_by_their_numbers_in_this_cell,_xyz_in_Å": "the vacant site: 0.00 0.00 0.00; In 31: -0.44 -0.68 -1.49; O 126: 1.46 0.24 -0.91; In 15: -0.46 1.80 0.25; In 1: -1.21 -0.87 1.42; In 27: 2.29 0.54 1.05; O 135: -0.26 -2.59 0.37; O 79: 0.86 -0.30 2.55; O 134: -1.31 1.23 2.15; O 156: 1.29 2.39 1.32; O 112: -0.62 0.72 -3.08; Zn 68: 1.05 1.77 -2.49; O 75: 0.83 -2.07 -2.46; O 86: -2.19 2.38 -0.83; O 123: -2.25 -1.78 -1.84; O 111: 0.46 3.19 -1.14; Zn 66: 1.49 -3.01 -0.88; O 82: -3.46 -1.31 0.83; In 32: 2.88 -0.78 -2.41; Zn 50: -0.09 0.98 3.79; O 107: 3.30 -1.25 1.70", "about_this_form": ["In r²SCAN this form's highest filled level lies over the conduction edge or within 0.3 eV of it, so in a larger cell the band may take its electrons."], "atoms": [{"line": "O 1s of atom 79", "is": "the most changed O within 4 Å", "neighbours_(and_how_many_O_each_metal_has)": "Ga at 1.89 Å (4 O), Zn at 2.02 Å (4 O), In at 2.24 Å (6 O), In at 2.42 Å (5 O)", "from_the_defect_Å": 2.7, "in_the_perfect_film": "Ga at 1.83 Å (4 O), Zn at 1.92 Å (4 O), In at 2.12 Å (5 O)", "moved_from_there_Å": 0.44, "initial-state_shift_in_r²SCAN_eV": 0.01, "of_which_the_change_from_the_perfect_film_eV": 0.65, "shift_with_the_hole_eV": {"r²SCAN": -0.07, "LAK": -0.08, "HSE06": -0.12}}, {"line": "In 3d of atom 31", "is": "a metal with a share of the trapped electrons", "neighbours": "O at 2.12, 2.13, 2.14 and 2.19 Å; nearest metal In at 3.02 Å", "from_the_defect_Å": 1.69, "in_the_perfect_film": "O at 2.07, 2.07, 2.11, 2.13 and 2.31 Å; nearest metal Zn at 3.00 Å", "moved_from_there_Å": 0.6, "s_electrons_gained_in_r²SCAN": 0.06, "initial-state_shift_in_r²SCAN_eV": 0.22, "of_which_the_change_from_the_perfect_film_eV": 0.18, "shift_with_the_hole_eV": {"r²SCAN": -0.4, "LAK": -0.42, "HSE06": -0.49}}, {"line": "In 3d of atom 1", "is": "a metal with a share of the trapped electrons", "neighbours": "O at 2.07, 2.22, 2.23, 2.36 and 2.42 Å; nearest metal In at 3.01 Å", "from_the_defect_Å": 2.06, "in_the_perfect_film": "O at 2.05, 2.11, 2.12, 2.17 and 2.29 Å; nearest metal Zn at 3.11 Å", "moved_from_there_Å": 0.4, "s_electrons_gained_in_r²SCAN": 0.06, "initial-state_shift_in_r²SCAN_eV": 0.36, "of_which_the_change_from_the_perfect_film_eV": 0.43, "shift_with_the_hole_eV": {"r²SCAN": -0.28, "LAK": -0.28, "HSE06": -0.36}}], "other_atoms_within_4_Å": {"columns": "the atom (and its neighbours), its distance from the defect in Å, its initial-state shift in r²SCAN, and the change in that from the perfect film, in eV", "rows": ["O 126 (In3Zn) 1.74 -0.06 -0.11", "In 15 (4 O, was 5 O) 1.87 0.36 0.39", "In 27 (6 O) 2.58 0.02 -0.22", "O 135 (In2Zn2) 2.63 0.31 0.32", "O 134 (In3Zn) 2.80 0.13 0.03", "O 156 (In3Zn) 3.02 -0.18 -0.03", "O 112 (In3Zn) 3.23 0.01 -0.15", "Zn 68 (5 O, was 4 O) 3.24 -0.24 -0.11", "O 75 (In3Zn, was In2Zn) 3.32 0.13 0.21", "O 86 (In3) 3.34 -0.45 -0.08", "O 123 (In3Zn) 3.41 0.28 0.40", "O 111 (In2Zn2) 3.42 -0.18 -0.17", "Zn 66 (5 O, was 4 O) 3.47 0.09 -0.16", "O 82 (In2Zn2, was InZn2) 3.79 -0.04 0.31", "In 32 (6 O, was 5 O) 3.84 0.01 0.13", "Zn 50 (4 O) 3.91 0.07 0.17", "O 107 (InGaZn2, was InGaZn) 3.92 0.10 0.23"]}, "initial-state_shifts_in_r²SCAN_of_the_cell's_95_O": {"mean_change_from_the_perfect_film_of_the_12_within_4_Å_eV": 0.13, "greatest_eV": {"here": 1.08, "at_the_same_sites_in_the_perfect_film": 1.08}, "number_over_+0.8_eV": {"here": 1, "at_the_same_sites_in_the_perfect_film": 2}}, "mean_seconds_for_one_hole_on_16_vCPUs,_with_the_last_two_starting_from_r²SCAN's_orbitals": {"the start in PBEsol": 266, "r²SCAN": 475, "LAK": 577, "HSE06": 2744}, "run_times": ["r²SCAN ground state, with core levels and field gradients, in VASP, 2 runs (167 to 168 atoms): 593 to 819 s each on 16 vCPUs (Intel Xeon).", "single points with a core hole in r²SCAN, then LAK, then HSE06, in VASP, 3 runs (167 atoms): 3,976 to 4,189 s each on 16 vCPUs (AMD EPYC, Intel Xeon).", "LAK ground state, with core levels and field gradients, in VASP (167 atoms): 764 s on 16 vCPUs (AMD EPYC).", "HSE06 ground state, with core levels and field gradients, in VASP (167 atoms): 1,781 s on 16 vCPUs (Intel Xeon)."]}